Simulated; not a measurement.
{"formula": "La3Ir", "space_group": "Pnma", "property": "phonon spectrum", "method": {"name": "harmonic phonons by finite displacements in r²SCAN", "program": "The DFT code for the forces and phonopy 4.13 for the interpolation, with our own scripts for the force constants and sums", "known_error": "In our tests on crystals that r²SCAN makes magnetic metals, the highest optical frequency at Γ, without any longitudinal shift, was typically 4% from the measured one and at worst 19% (12 crystals), but it gave a stable ferromagnet (hcp Co) a large imaginary mode in two programs."}, "notes": ["The force constants are from frozen waves at 8 distinct wavevectors, on a superlattice that is at least 13 Å across. The softest waves were calculated again with more k-points.", "The electrons are smeared by 0.15 eV, which weakens any anomaly that comes from the Fermi surface.", "The sums over the modes are given whether or not the crystal survives to each temperature, and leave out anharmonicity, thermal expansion, the electrons' part and the spins' part.", "The k-points can move a metal's low modes far: in our tests a denser mesh raised one by half in one metal, and made a large imaginary one real in another.", "The spectrum is that of this magnetic state, and weak moments that the real metal lacks could hide an instability.", "An instability that the Fermi surface causes between the calculated wavevectors could be missed, as could a weak one to a uniform strain.", "The Debye temperature is that of a Debye spectrum with the same mean frequency, and can lie far from the usual one, which rests on the sound waves.", "The dispersion's lines are in the reciprocal axes of the conventional cell, and run from Γ up to the wave that doubles the primitive cell. A point with * is interpolated, which is least sure for the lowest branches, and can make a real mode imaginary.", "Wavevectors q are in the reciprocal axes of the conventional cell.", "The values leave out spin–orbit coupling."], "caution": "Some of these results are doubtful; see the notes after them.", "structure": {"cell": {"a": 7.391, "b": 10.252, "c": 6.72}, "sites": [["La", "4c", 0.0483, 0.25, 0.1472], ["La", "8d", 0.1598, 0.0688, 0.6756], ["Ir", "4c", 0.3751, 0.25, 0.9345]], "relaxed_in": "r²SCAN", "starting_structure": "a calculated one from the Materials Project"}, "values": {"has_imaginary_modes": false, "highest_frequency_cm-1": 137, "optical_frequencies_at_gamma_cm-1": [26, 37, 39, 39, 44, 46, 48, 48, 51, 53, 54, 58, 60, 64, 65, 67, 69, 71, 73, 74, 74, 75, 76, 78, 81, 83, 85, 87, 88, 89, 94, 95, 95, 97, 99, 100, 103, 105, 106, 111, 115, 118, 119, 131, 134], "frequencies_at_zone_boundary_cm-1": {"q = (0, 1/2, 0)": [17, 17, 24, 24, 34, 34, 39, 39, 50, 50, 51, 51, 52, 52, 59, 59, 65, 65, 67, 67, 69, 69, 72, 72, 78, 78, 78, 78, 86, 86, 88, 88, 91, 91, 91, 91, 98, 98, 101, 101, 104, 104, 115, 115, 122, 122, 130, 130], "q = (0, 0, 1/2)": [21, 21, 34, 34, 36, 36, 41, 41, 45, 45, 53, 53, 57, 57, 59, 59, 64, 64, 70, 70, 72, 72, 75, 75, 77, 77, 78, 78, 82, 82, 86, 86, 92, 92, 93, 93, 98, 98, 103, 103, 104, 104, 111, 111, 116, 116, 136, 136], "q = (1/2, 0, 1/2)": [22, 22, 38, 38, 39, 39, 41, 41, 49, 49, 50, 50, 52, 52, 62, 62, 66, 66, 69, 69, 71, 71, 73, 73, 78, 78, 79, 79, 85, 85, 90, 90, 93, 93, 94, 94, 95, 95, 98, 98, 103, 103, 106, 106, 120, 120, 131, 131], "q = (0, 1/2, 1/2)": [26, 26, 34, 34, 38, 38, 39, 39, 45, 45, 49, 49, 58, 58, 61, 61, 66, 66, 68, 68, 72, 72, 73, 73, 79, 79, 82, 82, 83, 83, 86, 86, 91, 91, 92, 92, 95, 95, 95, 95, 111, 111, 113, 113, 117, 117, 134, 134], "q = (1/2, 0, 0)": [28, 28, 31, 31, 36, 36, 48, 48, 50, 50, 50, 50, 58, 58, 60, 60, 63, 63, 63, 63, 68, 68, 73, 73, 76, 76, 79, 79, 82, 82, 87, 87, 88, 88, 95, 95, 95, 95, 102, 102, 106, 106, 109, 109, 116, 116, 134, 134], "q = (1/2, 1/2, 0)": [30, 30, 30, 30, 40, 40, 40, 40, 50, 50, 50, 50, 59, 59, 59, 59, 65, 65, 65, 65, 71, 71, 71, 71, 76, 76, 76, 76, 83, 83, 83, 83, 93, 93, 93, 93, 96, 96, 96, 96, 107, 107, 107, 107, 127, 127, 127, 127], "q = (1/2, 1/2, 1/2)": [34, 34, 34, 34, 40, 40, 40, 40, 48, 48, 48, 48, 59, 59, 59, 59, 62, 62, 62, 62, 71, 71, 71, 71, 82, 82, 82, 82, 87, 87, 87, 87, 92, 92, 92, 92, 96, 96, 96, 96, 106, 106, 106, 106, 127, 127, 127, 127]}, "dispersion_cm-1": {"(ζ, 0, 0)": {"ζ = 0": [0, 0, 0, 26, 37, 39, 39, 44, 46, 48, 48, 51, 53, 54, 58, 60, 64, 65, 67, 69, 71, 73, 74, 74, 75, 77, 78, 81, 83, 85, 87, 88, 89, 94, 95, 95, 97, 99, 100, 103, 105, 106, 111, 115, 118, 119, 131, 134], "ζ = 1/4*": [16, 17, 25, 33, 35, 41, 43, 43, 48, 50, 51, 51, 53, 54, 56, 57, 63, 63, 67, 68, 70, 70, 74, 76, 79, 79, 80, 80, 83, 83, 84, 85, 88, 89, 95, 98, 98, 98, 102, 102, 103, 106, 109, 113, 117, 122, 125, 137], "ζ = 1/2": [28, 28, 31, 31, 36, 36, 48, 48, 50, 50, 50, 50, 58, 58, 60, 60, 63, 63, 63, 63, 68, 68, 73, 73, 76, 76, 79, 79, 82, 82, 87, 87, 88, 88, 95, 95, 95, 95, 102, 102, 106, 106, 109, 109, 116, 116, 134, 134]}, "(0, ζ, 0)": {"ζ = 0": [0, 0, 0, 26, 37, 39, 39, 44, 46, 48, 48, 51, 53, 54, 58, 60, 64, 65, 67, 69, 71, 73, 74, 74, 75, 77, 78, 81, 83, 85, 87, 88, 89, 94, 95, 95, 97, 99, 100, 103, 105, 106, 111, 115, 118, 119, 131, 134], "ζ = 1/4*": [5, 12, 20, 29, 31, 36, 38, 43, 47, 49, 50, 52, 53, 55, 57, 60, 63, 65, 68, 68, 70, 70, 73, 73, 76, 77, 78, 80, 84, 86, 87, 88, 89, 92, 94, 95, 96, 97, 100, 103, 103, 105, 113, 115, 120, 120, 130, 133], "ζ = 1/2": [17, 17, 24, 24, 34, 34, 39, 39, 50, 50, 51, 51, 52, 52, 59, 59, 65, 65, 67, 67, 69, 69, 72, 72, 78, 78, 78, 78, 86, 86, 88, 88, 91, 91, 91, 91, 98, 98, 101, 101, 104, 104, 115, 115, 122, 122, 130, 130]}, "(0, 0, ζ)": {"ζ = 0": [0, 0, 0, 26, 37, 39, 39, 44, 46, 48, 48, 51, 53, 54, 58, 60, 64, 65, 67, 69, 71, 73, 74, 74, 75, 77, 78, 81, 83, 85, 87, 88, 89, 94, 95, 95, 97, 99, 100, 103, 105, 106, 111, 115, 118, 119, 131, 134], "ζ = 1/4*": [7, 19, 30, 31, 32, 36, 39, 45, 46, 49, 50, 50, 53, 55, 56, 61, 65, 67, 68, 68, 70, 73, 74, 77, 78, 78, 79, 81, 82, 82, 84, 87, 90, 91, 94, 96, 97, 99, 100, 104, 104, 105, 110, 113, 114, 124, 131, 136], "ζ = 1/2": [21, 21, 34, 34, 36, 36, 41, 41, 45, 45, 53, 53, 57, 57, 59, 59, 64, 64, 70, 70, 72, 72, 75, 75, 77, 77, 78, 78, 82, 82, 86, 86, 92, 92, 93, 93, 98, 98, 103, 103, 104, 104, 111, 111, 116, 116, 136, 136]}}, "density_of_states": {"bin_width_cm-1": 10, "percent_of_modes": [0, 1, 4, 7, 9, 10, 12, 12, 13, 13, 8, 4, 3, 3]}, "mean_frequency_cm-1": 75, "mean_frequency_by_element_cm-1": {"La": 79, "Ir": 62}, "debye_temperature_of_the_mean_frequency_K": 144, "widest_gap_cm-1": 0, "zero_point_energy_meV_per_atom": 13.9, "vibrational_free_energy_meV_per_atom": {"50 K": 12, "100 K": 1, "200 K": -36, "298 K": -85, "600 K": -279, "1000 K": -598}, "vibrational_entropy_J_per_K_mol_atoms": {"50 K": 12.6, "100 K": 26.5, "200 K": 42.8, "298 K": 52.6, "600 K": 69.9, "1000 K": 82.7}, "isochoric_heat_capacity_J_per_K_mol_atoms": {"50 K": 17.0, "100 K": 22.4, "200 K": 24.3, "298 K": 24.6, "600 K": 24.9, "1000 K": 24.9}, "isochoric_specific_heat_at_298_K_J_per_g_K": 0.162, "mean_on_site_force_constant_N_per_m": {"La": 57, "Ir": 51}, "rms_displacement_along_one_axis_at_298_K_Å": {"La": 0.127, "Ir": 0.145}, "rms_displacement_along_one_axis_at_0_K_Å": {"La": 0.043, "Ir": 0.042}, "rms_displacement_by_axis_at_298_K_Å": {"La": {"a": 0.118, "b": 0.132, "c": 0.13}, "Ir": {"a": 0.1, "b": 0.18, "c": 0.145}}}, "ground_state": {"method": "r²SCAN", "program": "dft", "energy_above_hull_meV_per_atom": 0, "magnetic_order": "ferromagnetic"}, "notes_on_the_results": {"notes": ["Those differ slightly, which adds to the error of any difference between the runs, and can by itself fail a check.", "The zone's boundary is listed only where a wave doubles the cell. The softest mode there has 59% of its kinetic energy on La and 41% on Ir, and moves the atoms mostly along c. Ir moves furthest.", "The spectrum has no gap wider than 6 cm⁻¹.", "The forces are those of its calculated ferromagnetic order at 0 K.", "The remaining notes are on the crystal's structure and ground state.", "DFT often gives a metal weak moments that the real one lacks, so this one's may not be real."]}, "run_times": {"this_property": ["r²SCAN single point, 16 runs (16 atoms, spin-polarised): from 83 s to 16 min (both of those: 192 k-points) on 16 vCPUs, summing to 2.9 h.", "r²SCAN single point, 5 runs (32 atoms, 256 k-points, spin-polarised): 18 to 35 min each on 32 vCPUs (Intel Xeon), summing to 2.1 h.", "r²SCAN single point, 45 runs (32 atoms, 96 k-points, spin-polarised): 13 to 51 min each on 16 vCPUs, summing to 16 h.", "r²SCAN single point (32 atoms, 256 k-points, spin-polarised): 50 min on 32 vCPUs (Intel Xeon).", "phonopy, phonon spectrum and thermal properties from given force constants (16 atoms): 2 s on 4 vCPUs (AMD EPYC).", "phonopy, phonon density of states from given force constants (16 atoms): 1 s on 4 vCPUs (AMD EPYC).", "phonopy, phonon dispersion from given force constants (16 atoms): 1 s on 4 vCPUs (AMD EPYC).", "Together these used 401 vCPU-hours."]}}